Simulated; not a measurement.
{"formula": "BaAl2Ge2O8", "space_group": "C2/c", "property": "large polarons", "method": {"name": "r²SCAN, by Fröhlich's model and Feynman's solution of it, from the band masses, the Born charges and the vibrations at Γ", "program": "dft", "known_error": "In our tests on six simple semiconductors and halides, the electrons' coupling lay within 20% of the value that follows from measurements in five (listed by Devreese, arXiv:cond-mat/0004497) and was half of it in CuCl (whose measured phonon we took from memory), and holes, edges of d or f bands and compounds of Pb, Bi or Po weren't tested."}, "notes": ["Masses are in electron masses, at the polar phonons' energy from each band edge, and α is the Fröhlich coupling. The model leaves out short-range forces, which can trap a carrier whatever its α.", "Here k is in the reciprocal vectors of the cell that is given.", "The remaining notes are on the crystal's structure and ground state.", "A real form can lie above another if it is made at high pressure or temperature. DFT can also misrank two forms, as r²SCAN puts rutile above anatase, and hcp Co above bcc.", "The gap in r²SCAN is typically 20 to 30% too narrow, by our tests."], "structure": {"cell": {"a": 13.64, "b": 13.405, "c": 8.829, "beta": 100.95}, "sites": [["Ba", "8f", 0.1843, 0.2497, 0.2112], ["Al", "8f", 0.0769, 0.1308, 0.5255], ["Al", "8f", 0.1367, 0.4305, 0.8914], ["Ge", "8f", 0.0769, 0.3677, 0.5228], ["Ge", "8f", 0.1389, 0.0693, 0.8946], ["O", "8f", 0.0518, 0.3742, 0.9916], ["O", "8f", 0.0524, 0.1238, 0.9919], ["O", "8f", 0.1053, 0.2489, 0.4606], ["O", "8f", 0.1226, 0.4408, 0.3889], ["O", "8f", 0.1267, 0.059, 0.3921], ["O", "8f", 0.142, 0.1192, 0.7142], ["O", "8f", 0.1425, 0.3809, 0.7107], ["O", "8f", 0.249, 0.3826, 0.9987]], "relaxed_in": "r²SCAN", "starting_structure": "a measured one from the Crystallography Open Database"}, "values": {"electron_frohlich_coupling": 3.04, "electron_polaron_binding_meV": 144, "electron_polaron_mass_m_e": 0.87, "hole_frohlich_coupling": null, "hole_polaron_binding_meV": null, "hole_polaron_mass_m_e": null, "mean_longitudinal_polar_phonon_meV": 45}, "ground_state": {"method": "r²SCAN", "program": "dft", "energy_above_hull_meV_per_atom": 8, "magnetic_order": "none"}, "notes_on_the_results": {"notes": ["ε∞ is 2.69 and ε₀ is 7.55, and 1/ε∞ − 1/ε₀, as a mean over directions, is 0.238. The longitudinal polar modes that screen most lie between 12 and 122 meV. One mean stands for them only roughly.", "Electrons, at Γ: the conductivity mass is 0.45, and α uses ⟨√m⟩² = 0.45. Summed over the polar modes, α is 3.04, and with a mean phonon of 45 meV the length √(ħ/2mω) is 13.7 Å. The polaron is bound by 144 meV, and its mass is 0.87.", "Holes, at the zone-boundary point k = (0, 1, 0): the conductivity mass is 12, and α uses ⟨√m⟩² = 16, over 2 bands. Summed over the polar modes, α is 18.95, and with a mean phonon of 44 meV the length √(ħ/2mω) is 2.3 Å. The polaron is bound by 1820 meV, and its mass is 50000. With the band's anisotropy, the coupling adds to the polaron's mass, to first order, as α = 25.85 would in a round band. The bands' mixing, which is left out, would make the polaron heavier. By direction and band, the masses run from about 2.7 to 570 or more, so one mass stands for them only roughly. The polaron's binding and mass are unsure, since so strongly coupled a carrier may well trap itself and hop, which a large polaron's model doesn't describe. The conductivity mass and the polaron's mass are unsure, since they depend on how the band is interpolated and averaged between the calculated directions. None of these numbers for the holes counts as a value, since in some directions their band turns back short of the energy at which its mass is fitted, so that the fitted masses jump from one direction to the next, and since in r²SCAN another valley at a point near k = (0.39, 0, 0.14), or a flat stretch of the band, lies within 0.05 eV of their edge, and the model leaves that out.", "Each band within 0.12 eV of an edge is calculated out to 0.4 Å⁻¹ from it, and interpolated smoothly between the calculated directions. The conductivity mass is from the carriers' mean squared speed in those bands, by Boltzmann's weights. Their kT is set to two fifths of the phonons' energy, so that a parabolic band's current would be carried at that energy.", "For the coupling and the range of masses, a band is taken as a parabola in each direction, which understates α and the polaron's mass where it flattens further out. Where it doesn't reach the phonons' energy, the parabola is fitted where it comes nearest to that, and is rough. In the coupling, a split-off band counts by its Boltzmann factor at 300 K, or is left out if it's over 0.04 eV away and flat in some direction. A polaron's mass is the conductivity mass times the factor that Feynman's whole solution gives for the ellipsoid that best fits its band.", "The remaining notes are on the crystal's structure and ground state.", "The crystal lies 8 meV per atom above another structure of this formula, one built by analogy with a form of BaAl₂Si₂O₈, in space group P2_1/c."]}, "run_times": {"this_property": ["r²SCAN DFPT Γ-point phonons, permittivity and Born charges with their ground state (52 atoms, 12 k-points, further k-points of its own for the field's response): 3.9 min on 16 vCPUs (AMD EPYC).", "r²SCAN single point with band energies, 4 runs (52 atoms, 12 k-points): from 16 s (bands at 15 k-points) to 63 s (bands at 105 k-points) on 16 vCPUs (AMD EPYC), summing to 2.6 min.", "Together these used 1.7 vCPU-hours."]}}